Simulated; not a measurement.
{"formula": "Cs2In2(Te4O10)(TeO3)2", "space_group": "P-1", "property": "a U for most anions' p and metals' d shells, and the gap", "method": {"name": "ACBN0, starting from the crystal as relaxed in r²SCAN", "program": "Octopus 16.4; Quantum ESPRESSO 7.5", "run_in": "PBEsol+U by ACBN0", "as_run": ["Octopus calculated a U, less its J, for each shell below, from its own orbitals and occupations by ACBN0, self-consistently in PBEsol, without spin or spin–orbit coupling and with no atom moved."], "by_quantity": ["band gap: PBEsol with ACBN0's U's"], "in_general": "ACBN0 gives most anions' p shells and most metals' filled or filling d shells a U, from their Hartree–Fock energy, self-consistently in PBEsol without spin–orbit coupling. Its orbitals aren't orthogonalised, which can change gaps by 1 eV. A magnet starts from its ground state's order, and its orbitals' states aren't searched. On 67 crystals, four magnetic, our tests missed measured gaps by 0.5 eV on average, and by up to 2.4. Octopus calculates the U's and the bands, and Quantum ESPRESSO checks the gap with the same U's. Our own scripts read the gaps from them."}, "notes": ["Octopus calculated a U, less its J, for each shell below, from its own orbitals and occupations by ACBN0, self-consistently in PBEsol, without spin or spin–orbit coupling and with no atom moved.", "The band edges were sought on the k-mesh, and at the ground state's own edges and nearest valleys."], "structure": {"cell": {"a": 5.831, "b": 7.849, "c": 11.349, "alpha": 79.27, "beta": 89.44, "gamma": 70.03}, "sites": [["Cs", "2i", 0.1743, 0.6128, 0.3385], ["In", "1a", 0, 0, 0], ["In", "1f", 0.5, 0, 0.5], ["Te", "2i", 0.0721, 0.8276, 0.6524], ["Te", "2i", 0.2191, 0.5136, 0.9206], ["Te", "2i", 0.4856, 0.0227, 0.1655], ["O", "2i", 0.1108, 0.4708, 0.1016], ["O", "2i", 0.1683, 0.222, 0.4278], ["O", "2i", 0.1724, 0.7611, 0.9194], ["O", "2i", 0.2278, 0.5778, 0.7341], ["O", "2i", 0.2413, 0.127, 0.9025], ["O", "2i", 0.2761, 0.8928, 0.1477], ["O", "2i", 0.2884, 0.8168, 0.5296], ["O", "2i", 0.4076, 0.0775, 0.6733]], "relaxed_in": "r²SCAN", "starting_structure": "a measured one from the Crystallography Open Database"}, "values": {"band_gap_by_ACBN0_in_eV": 3.82, "mean_U_of_the_most_electronegative_anion's_p_shell_by_ACBN0_in_eV": 6.0}, "notes_on_the_results": {"notes": ["Hubbard U: In1 4d 7.56, In2 4d 7.64, O1 2p 6.30, O2 2p 5.96, O3 2p 6.25, O4 2p 5.96, O5 2p 6.01, O6 2p 5.89, O7 2p 5.99, O8 2p 6.03, Te1 5p 0.30, Te2 5p 0.34 and Te3 5p 0.22 eV. No other shell gets one. A state counts towards a U by its share on that shell, so the U is smaller, often by half, where the shell's band mixes with another.", "Band gap: those U's give 3.82 eV (Quantum ESPRESSO, which checks it, gives 3.82 eV). It is indirect, and the least direct one is 3.88 eV. In plain PBEsol, on the same structure, the gap is 3.08 eV."]}, "run_times": {"this_calculation": ["Octopus, PBEsol ACBN0 self-consistent DFT+U ground state with a second run without U (26 atoms, 16 k-points, 34×46×68 real-space grid): 2.7 h on 32 vCPUs (Intel Xeon)."]}}